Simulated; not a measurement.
{"formula": "MgPd3B", "space_group": "C2", "property": "orbital make-up of the electronic states", "method": {"name": "r²SCAN, with Löwdin's projections of the states", "program": "our DFT code", "known_error": "In our tests on 61 crystals, our DFT code and VASP agreed within 0.05 eV on a centre and 1 point on a share nine times in ten, but another choice of orbitals often changes a share by 10 to 60% of itself, and typically moves a centre by 0.1 eV, or by 0.3 for an early metal's d and 0.7 for a metal's p."}, "notes": ["Our DFT code projects the states on free atoms' orbitals, made orthogonal by Löwdin's method, and our own script averages over energy, so counts and shares are approximate.", "A shell's centre is the mean energy of the middle 80% of its filled states, over all its element's atoms, and its marks are the means around their 10% and 90% points. Its count includes its share of the bonds, so a formally empty shell has one too.", "Energies are from the Fermi level, and states are counted down to −12 eV, or −17 for B 2p. A shell may have gaps between its marks, so its centre is a mean and needn't be a level. Weight in a distant band can pull a mark far out, and the centre too.", "Densities of states are of both spins, and are converged to about 5%, except beside narrow peaks and in dips. Those at the Fermi level are averaged over about 0.1 eV, so beside a steep edge they take in its tail.", "The rest of the states lies in shells that aren't named, such as most elements' outer s, or in no orbital, as between the atoms. Most metals' empty p shells aren't projected on, so their neighbours' counts and shares take in part of that weight."], "values": {"filled_shells": {"Pd 4d": {"electrons_per_atom": 9.3, "centre_eV": -3.39, "lower_mark_eV": -5.5, "upper_mark_eV": -1.7}, "B 2p": {"electrons_per_atom": 2.5, "centre_eV": -4.44, "lower_mark_eV": -6.4, "upper_mark_eV": -0.9}}, "states_at_the_fermi_level_per_eV_per_atom": 0.23, "mean_states_per_eV_per_atom_in_ranges_from_the_fermi_level": {"−1.5 to 0 eV": 0.41, "−0.3 to 0 eV": 0.25, "0 to 0.3 eV": 0.28, "0 to 1.5 eV": 0.26}, "shares_at_the_fermi_level_percent": {"Pd 4d": 37, "B 2p": 26, "the rest": 37}, "states_at_the_fermi_level_per_eV_per_atom_of_its_element": {"Pd 4d": 0.14, "B 2p": 0.3}}, "structure": {"cell": {"a": 7.883, "b": 7.977, "c": 4.469, "beta": 98.95}, "sites": [["Mg", "2a", 0, 0, 0], ["Mg", "2a", 0, 0.42, 0], ["Pd", "2b", 0, 0.2409, 0.5], ["Pd", "2b", 0, 0.6098, 0.5], ["Pd", "4c", 0.1869, 0.9269, 0.5477], ["Pd", "4c", 0.2059, 0.7022, 0.0499], ["B", "4c", 0.2389, 0.1701, 0.3949]], "relaxed_in": "r²SCAN", "starting_structure": "a calculated one from the Alexandria database"}, "ground_state": {"method": "r²SCAN", "program": "our DFT code", "energy_above_hull_meV_per_atom": 56, "magnetic_order": "none"}, "notes_on_the_results": {"notes": ["Within 1.5 eV of the Fermi level the density of states, per eV and atom and averaged over about 0.1 eV, is highest (0.99) at the lower end of that range. Within 1.5 eV of the Fermi level it is lowest (0.20) at +0.50 eV."]}, "run_times": {"this_property": ["Our DFT code, r²SCAN single point with density of states (10 atoms, 392 k-points, 2,160-point k-mesh for the density of states): 90 s on 16 vCPUs (Intel Xeon)."]}}